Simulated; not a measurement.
{"formula": "Ta2WAu", "space_group": "Cmmm", "property": "Bader charges", "method": {"name": "r²SCAN, with Bader's analysis of the density", "program": "our DFT code", "known_error": "In our tests on over 100 crystals, our DFT code's and VASP's mean charges of an element differed by 0.01 e in the median, and by about 0.3 e at most, in perchlorates, where our DFT code's match a calculation with all the electrons."}, "notes": ["A Bader charge is not an oxidation state: in a salt it's usually smaller, and in an alloy it also counts how the atoms share the space.", "Our own script averages the atoms' charges, and gives any maximum of the density on a bond between two like atoms of a non-metal or metalloid to those atoms.", "Electrons between the atoms, as in an electride, count as an atom's unless the density has a maximum there.", "The values leave out spin–orbit coupling."], "values": {"mean_charges_e": {"Ta": 0.62, "W": -0.39, "Au": -0.86}, "mean_basin_volumes_Å3": {"Ta": 15.5, "W": 18.0, "Au": 19.5}}, "structure": {"cell": {"a": 3.329, "b": 4.486, "c": 9.16}, "sites": [["Ta", "4k", 0, 0, 0.2459], ["W", "2b", 0.5, 0, 0], ["Au", "2c", 0.5, 0, 0.5]], "relaxed_in": "r²SCAN", "starting_structure": "a calculated one from the Alexandria database"}, "ground_state": {"method": "r²SCAN", "program": "our DFT code", "energy_above_hull_meV_per_atom": 95, "magnetic_order": "none"}, "run_times": {"this_property": ["Our DFT code, r²SCAN single point with Bader charges (4 atoms, 3,200 k-points): 40 s on 4 vCPUs (AMD EPYC)."]}}